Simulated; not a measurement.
{"title": "Later ligand exchange, on amorphous InGaZnO₄ with 6.9 OH per nm²: first Zr(NEtMe)₄ binds at O–H and loses NEtMe as HNEtMe; and in this step the grafted group loses NEtMe as HNEtMe to another O–H", "sort": "later ligand exchange", "process": "Steps of this sort occur in a precursor's half-cycle of atomic layer deposition. These molecules and this surface are one of many combinations that were calculated for comparison, and need not be a working process.", "equation": "O–H* + O–Zr(NEtMe)₃* → (O)₂Zr(NEtMe)₂* + HNEtMe", "notation": "A star marks what is bound to the surface. The atoms before a grafted atom count the surface's hydrogens that its ligands have taken, and it may be bonded to more. NEtMe is ethylmethylamido.", "surface": "amorphous InGaZnO₄ with 6.9 OH per nm², carrying the product of O–H* + Zr(NEtMe)₄ → O–Zr(NEtMe)₃* + HNEtMe. Its Zr atom is bonded to one O and one OH of the face's own", "molecules": ["Zr(NEtMe)₄, tetrakis(ethylmethylamido)zirconium (TEMAZ)", "HNEtMe, ethylmethylamine"], "series": [{"series": "on several surfaces: first Zr(NEtMe)₄ binds at X–H and loses NEtMe as HNEtMe; and in this step the grafted group loses NEtMe as HNEtMe to another X–H", "what_changes": "the surface", "here": "amorphous InGaZnO₄ with 6.9 OH per nm²"}, {"series": "on amorphous InGaZnO₄ with 6.9 OH per nm²: first M(NEtMe)₄ binds at O–H and loses NEtMe as HNEtMe; and in this step the grafted group loses NEtMe as HNEtMe to another O–H", "what_changes": "the central atom M", "here": "Zr"}, {"series": "on amorphous InGaZnO₄ with 6.9 OH per nm²: first ZrL₄ binds at O–H and loses L as HL; and in this step the grafted group loses L as HL to another O–H", "what_changes": "the ligand L", "here": "NEtMe"}, {"series": "on amorphous InGaZnO₄ with 6.9 OH per nm²: Zr(NEtMe)₄ loses one NEtMe after another, the first as it arrives from the gas", "what_changes": "the number of ligands already lost", "here": 1}], "method": {"slab": "The slab was cut from a glass that the learned potential PET-MAD-S 1.6 quenched from the melt, and that r²SCAN+rVV10 relaxed to zero stress. Its lower part is held, and carries three split water molecules. That potential placed the water, and annealed the slab, and r²SCAN+rVV10 then chose among several forms. This is one patch of 1.2 nm² of one glass, whose sites differ from each other and from other patches'. For this record DFT relaxed all but the 49 held atoms of the slab's 141 (Ga₁₂In₁₂Zn₁₂ZrC₉H₃₇N₃O₅₅), in a periodic cell of 10.83 by 10.76 Å at 88° (1.16 nm²) that is 30 Å high.", "dft": "Plane-wave PAW DFT in our DFT code, with a cutoff of 540 eV (around which the plane waves fade out), the Γ point alone, Gaussian smearing of 0.01 eV and a dipole correction. Each gas is one molecule in a box, at the same cutoff. Structures were converged on r²SCAN+rVV10's own forces, to 0.03 eV/Å unless a doubt says otherwise, by our optimiser, in which a learned potential only chooses the next point. Each energy is then a single point with a search for lower electronic states, magnetic ones included. The values in HSE06-D3(BJ), rev-vdW-DF2 and RPBE are such single points on r²SCAN+rVV10's structures, and not those methods' own minima or saddles. RPBE has no dispersion term, so can put a state that dispersion binds, as it does a large adsorbed molecule, far too high.", "search": "Paths were searched with the potential PET-MAD (PET-MAD-S 1.6, learned from r²SCAN without spin), with D3(BJ) added. From 15 choices of reacting atoms it relaxed 335 poses with the bonds half made, tried to climb from 49 of them to saddles, and drove the bonds from 20 other starts, and found 33 paths, repeats included. The choices were of these sorts: at an OH bonded to one Ga and one Zr, with that group's own hydrogen; at an OH bonded to two Zn, with that group's own hydrogen; at an O atom bonded to two Ga and one Zn, with the proton of a neighbour, an OH bonded to two Zn; at an O atom bonded to one Ga, one In and one Zn, with the proton of a neighbour, an OH bonded to two Zn. A second learned potential made 191 further searches for saddles. 5 of the lowest paths were then tried in DFT. The record gives one that runs downhill from the gas if there is one, and otherwise the lowest, preferring those without side reactions. Each saddle has a negative curvature in DFT, and was followed down on both sides. A lower path, or another reaction altogether, may exist.", "zero_point_terms": "They are harmonic, from the vibrations of 18 atoms at and around the reacting bonds, with all the others held. Each is for r²SCAN+rVV10's own states, and needn't suit a method whose value is between others. None is given for a value whose free molecule isn't wholly among those atoms.", "warnings": "The optimiser's points go through the program's interface for dynamics, which can warn of a trajectory's energy whenever the search jumps to an unrelated structure. A real change of electronic state at a given structure shows against its single point, and is then listed as a doubt."}, "known_errors": ["This sort of step missed our check against measurements. Against 4 measured apparent activation energies, of silanes with silica's OH and of water with Al–CH₃, with zero-point terms added, r²SCAN+rVV10 was off by 0.27 eV on average (31% of their mean size), and too low in 2. On the same structures the error was 0.26 eV (30%) in HSE06-D3(BJ), 0.28 eV (33%) in rev-vdW-DF2, 0.48 eV (56%) in RPBE. Of 5 differences over 0.3 eV between those cases, r²SCAN+rVV10 had the right sign in 3, and was off by 0.45 eV (55%) on average. One reference was measured in supercritical CO₂, and one is our slope through two measured rates. No barrier of a metal precursor, or on a nitride, was checked. As a rough test of energies, one molecule's ligand exchanges in r²SCAN+rVV10 released this share of a whole cycle's measured heat, which includes the film's condensation: 72% for Al₂O₃.", "In 97 random steps of this kind, searched with one potential, a second search with twice the tries found a path more than 0.1 eV lower, or one with no barrier, in 16, where barriers averaged 0.9 eV. Three slower ones hadn't ended, and neither search can find a mechanism that wasn't among its routes.", "On our structures, mostly of non-metals, VASP's single points repeated 133 of r²SCAN+rVV10's barriers to 0.008 eV on average (1% of their mean size), and 159 reaction energies to 0.012 eV (1%). A finer k-mesh moved such values by under 0.01 eV on average (under 1%), and by 0.17 eV at most.", "Energies are electronic ones, extrapolated to no smearing, with no zero-point, thermal or entropy terms and no spin–orbit coupling. They hold for this slab and coverage, and the slab's size wasn't varied for this case."], "doubts": ["Some of these results are doubtful; see the notes after them."], "reacting_bonds": {"site_and_mechanism": "at an OH bonded to two Zn, with that group's own hydrogen", "bonds_to_form": ["H98–N120", "Zr105–O61"], "bonds_to_break": ["O61–H98"], "bonds_free_to_break_or_stay": ["Zr105–N120"]}, "outcome": "One saddle was found on the path. The path's largest rise is from the path's end to the products apart.", "values": [{"quantity": "barrier, for a later part of the step", "definition": "The energy of the saddle less that of the path's start.", "eV": {"r²SCAN+rVV10": 0.08, "HSE06-D3(BJ)": 0.13, "rev-vdW-DF2": 0.07, "RPBE": 0.16}, "agreement": "The slab's 3 methods with dispersion span 0.06 eV.", "zero_point_term_to_add_eV": {"r²SCAN+rVV10": 0.02}}, {"quantity": "reverse barrier, for a part of the step, with further reactions", "definition": "The energy of the saddle less that of the path's end. It isn't that of the equation as written, since other bonds have changed too (in the path's end, Zr105–N132 parted).", "eV": {"r²SCAN+rVV10": 0.87, "HSE06-D3(BJ)": 0.99, "rev-vdW-DF2": 0.78, "RPBE": 0.94}, "agreement": "The slab's 3 methods with dispersion span 0.21 eV, or 24% of r²SCAN+rVV10's value.", "zero_point_term_to_add_eV": {"r²SCAN+rVV10": -0.01}}, {"quantity": "largest rise, with further reactions", "definition": "Each method's own largest rise from one state to a later one, between the reactants and the products, among the states that it calculated. In r²SCAN+rVV10 it's from the path's end to the products apart. It isn't that of the equation as written, since other bonds have changed too (in the surface after the step, Zr105–N132 parted; in the path's end, Zr105–N132 parted).", "eV": {"r²SCAN+rVV10": 0.98, "HSE06-D3(BJ)": 1.01, "rev-vdW-DF2": 0.88, "RPBE": 0.16}, "agreement": "The slab's 3 methods with dispersion span 0.13 eV, or 13% of r²SCAN+rVV10's value."}, {"quantity": "reaction energy, with further reactions", "definition": "The energy of the products apart less that of the surface before the step. It's negative where the step releases energy. The surface after was relaxed from this path's end, and may not be in its lowest form. It isn't that of the equation as written, since other bonds have changed too (in the surface after the step, Zr105–N132 parted).", "eV": {"r²SCAN+rVV10": -0.05, "HSE06-D3(BJ)": -0.11, "rev-vdW-DF2": -0.21, "RPBE": -1.02}, "agreement": "The slab's 3 methods with dispersion agree on the sign, and span 0.16 eV. RPBE, without dispersion, has the same sign as r²SCAN+rVV10."}, {"quantity": "reaction energy to the lowest product found", "definition": "The same equation's energy, to the lowest product of a separate search over sites and conformers, which a learned potential proposed and DFT relaxed. No path to that product was calculated. This case's series take this value. Its route or site, before it relaxed: at an OH bonded to one Ga and one Zr, with that group's own hydrogen. In it O66 is bonded to Ga81 and Zr105; Ga81 is bonded to O66, O79, O67 and O69; Zr105 is bonded to O97, O66, N120, N108 and C121.", "eV": {"r²SCAN+rVV10": 0.49, "HSE06-D3(BJ)": 0.37, "rev-vdW-DF2": 0.33, "RPBE": -0.96}, "agreement": "The slab's 3 methods with dispersion agree on the sign, and span 0.16 eV, or 33% of r²SCAN+rVV10's value. RPBE, without dispersion, has the opposite sign to r²SCAN+rVV10."}, {"quantity": "reaction energy before anything leaves, with further reactions", "definition": "The energy of the path's end less that of the surface before the step. It isn't that of the equation as written, since other bonds have changed too (in the path's end, Zr105–N132 parted).", "eV": {"r²SCAN+rVV10": -1.03, "HSE06-D3(BJ)": -1.12, "rev-vdW-DF2": -1.1, "RPBE": -0.91}, "agreement": "The slab's 3 methods with dispersion agree on the sign, and span 0.09 eV, or 9% of r²SCAN+rVV10's value. RPBE, without dispersion, has the same sign as r²SCAN+rVV10.", "zero_point_term_to_add_eV": {"r²SCAN+rVV10": 0.07}}, {"quantity": "desorption energy of what leaves, with further reactions", "definition": "The energy of the products apart less that of the path's end. It includes the surface's relaxation afterwards, and no barrier to it was searched for. It isn't that of the equation as written, since other bonds have changed too (in the surface after the step, Zr105–N132 parted; in the path's end, Zr105–N132 parted).", "eV": {"r²SCAN+rVV10": 0.98, "HSE06-D3(BJ)": 1.01, "rev-vdW-DF2": 0.88, "RPBE": -0.11}, "agreement": "The slab's 3 methods with dispersion agree on the sign, and span 0.13 eV, or 13% of r²SCAN+rVV10's value. RPBE, without dispersion, has the opposite sign to r²SCAN+rVV10."}], "notes": ["No rate is given, since the barrier or the vibrations that were calculated don't support one."], "states": {"about": "All of these are r²SCAN+rVV10's, unless a key names another method. An atom's number is its place in the cell, and a bonded neighbour is any atom within about 1.3 times the sum of the covalent radii, which at a saddle can be a mere contact. Energies count from the surface before the step, with any arriving gas far away. An imaginary wavenumber is from DFT's curvature along a direction that the optimiser's model gave, so its size is a lower limit. Stiff vibrations are the harmonic ones above 1300 cm⁻¹, of the atoms around the reacting bonds alone. A slab's gap and edges are those of the whole thin slab at its k-points, surface states and underside included, so they aren't the material's own. Where a molecule has no bound empty level, its LUMO is a state of its box. The dipole is the whole cell's, and is positive where its positive end is on top.", "in_order": [{"state": "the surface before the step", "is": "a minimum", "energy_eV": 0.0, "lengths_Å": {"H98–N120": 4.5, "Zr105–O61": 4.15, "O61–H98": 0.97, "Zr105–N120": 2.09}, "bonded_neighbours_Å": {"O61": "H98 0.97, Zn60 1.97, Zn75 1.98", "H98": "O61 0.97", "Zr105": "O97 1.92, O66 2.29, N108 2.09, N120 2.09, N132 2.34", "N120": "C119 1.45, C121 1.45, Zr105 2.09"}, "bader_charges_e": {"O61": -1.26, "H98": 0.59, "Zr105": 2.48, "N120": -1.24}, "gap_eV": {"r²SCAN+rVV10": 0.94, "HSE06-D3(BJ)": 1.84}, "band_edges_from_the_vacuum_eV": {"r²SCAN+rVV10": {"highest_filled": -4.57, "lowest_empty": -3.64}, "HSE06-D3(BJ)": {"highest_filled": -5.16, "lowest_empty": -3.33}}, "dipole_e_Å": -0.13}, {"state": "the path's start", "is": "a minimum", "energy_eV": -0.25, "lengths_Å": {"H98–N120": 1.07, "Zr105–O61": 3.77, "O61–H98": 1.53, "Zr105–N120": 2.32}, "bonded_neighbours_Å": {"O61": "Zn75 1.88, Zn60 1.91", "H98": "N120 1.07", "Zr105": "O97 1.92, O66 2.00, N108 2.06, N120 2.32, N132 2.42", "N120": "H98 1.07, C121 1.47, C119 1.48, Zr105 2.32"}, "bader_charges_e": {"O61": -1.26, "H98": 0.51, "Zr105": 2.52, "N120": -1.2}, "gap_eV": {"r²SCAN+rVV10": 1.48, "HSE06-D3(BJ)": 2.44}, "dipole_e_Å": 0.0, "other_bonds_since_the_reactants": "O66–Ga81 and Zn75–O99 parted"}, {"state": "the saddle", "is": "a saddle", "energy_eV": -0.16, "lengths_Å": {"H98–N120": 1.04, "Zr105–O61": 3.15, "O61–H98": 1.77, "Zr105–N120": 2.37}, "angles_deg": {"O61–H98–N120": 141, "Zr105–N120–H98": 94, "H98–O61–Zr105": 57, "N120–Zr105–O61": 55}, "imaginary_wavenumber_per_cm": 39, "bonded_neighbours_Å": {"O61": "Zn75 1.90, Zn60 1.90", "H98": "N120 1.04", "Zr105": "O97 1.93, O66 1.99, N108 2.07, N120 2.37, N132 2.51", "N120": "H98 1.04, C121 1.47, C119 1.48, Zr105 2.37"}, "bader_charges_e": {"O61": -1.27, "H98": 0.45, "Zr105": 2.52, "N120": -1.16}, "gap_eV": {"r²SCAN+rVV10": 1.42, "HSE06-D3(BJ)": 2.32}, "dipole_e_Å": -0.05, "other_bonds_since_the_reactants": "O66–Ga81 and Zn75–O99 parted"}, {"state": "the path's end", "is": "a minimum", "energy_eV": -1.03, "lengths_Å": {"H98–N120": 1.03, "Zr105–O61": 2.09, "O61–H98": 2.74, "Zr105–N120": 2.42}, "bonded_neighbours_Å": {"O61": "Zn75 1.94, Zn60 1.99, Zr105 2.09", "H98": "N120 1.03", "Zr105": "O97 1.93, O66 2.08, O61 2.09, N108 2.07, N120 2.42", "N120": "H98 1.03, C121 1.47, C119 1.48, Zr105 2.42"}, "bader_charges_e": {"O61": -1.3, "H98": 0.44, "Zr105": 2.56, "N120": -1.12}, "gap_eV": {"r²SCAN+rVV10": 0.75, "HSE06-D3(BJ)": 1.66}, "dipole_e_Å": -0.3, "other_bonds_since_the_reactants": "O66–Ga81, Zn75–O99 and Zr105–N132 parted"}, {"state": "the surface after the step", "is": "a minimum", "lengths_Å": {"Zr105–O61": 2.01}, "stiff_vibrations_per_cm": [3563], "bonded_neighbours_Å": {"O61": "Zn75 1.98, Zn60 1.99, Zr105 2.01", "Zr105": "O97 1.95, O61 2.01, O66 2.04, N108 2.04"}, "bader_charges_e": {"O61": -1.29, "Zr105": 2.52}, "gap_eV": {"r²SCAN+rVV10": 1.26, "HSE06-D3(BJ)": 2.17}, "band_edges_from_the_vacuum_eV": {"r²SCAN+rVV10": {"highest_filled": -5.02, "lowest_empty": -3.76}, "HSE06-D3(BJ)": {"highest_filled": -5.62, "lowest_empty": -3.45}}, "dipole_e_Å": -0.22, "other_bonds_since_the_reactants": "O66–Ga81 and Zr105–N132 parted"}, {"state": "the leaving gas", "is": "a molecule of C₃H₉N", "lengths_Å": {"H98–N120": 1.01}, "bonded_neighbours_Å": {"H98": "N120 1.01", "N120": "H98 1.01, C121 1.45, C119 1.45"}, "bader_charges_e": {"H98": 0.33, "N120": -1.03}, "homo_lumo_gap_eV": {"r²SCAN+rVV10": 5.15, "HSE06-D3(BJ)": 5.6}}]}, "structures": {"about": "Positions in Å of the reacting groups and the atoms that hold them, with the vacuum along +z. The slab is periodic in its plane, so two bonded atoms may be printed a cell apart. The minima and saddles are r²SCAN+rVV10's.", "the path's start": "Zn60 3.98 8.56 14.24; O61 2.64 8.61 15.60; O66 4.54 5.97 16.55; Zn75 1.84 10.17 14.95; O97 6.30 8.73 17.26; H98 3.14 8.69 17.05; Zr105 5.28 7.23 17.91; N108 5.03 6.75 19.90; C118 4.27 10.94 17.88; C119 3.46 9.94 18.68; N120 3.41 8.59 18.08; C121 2.30 7.82 18.66; H122 4.09 11.94 18.28; H123 3.96 10.95 16.83; H124 5.34 10.73 17.91; H125 3.84 9.86 19.70; H126 2.43 10.32 18.75; H127 2.24 6.83 18.21; H128 1.34 8.33 18.48; H129 2.43 7.72 19.74; N132 7.34 5.96 17.96", "the saddle": "Zn60 4.01 8.55 14.24; O61 2.80 8.63 15.70; O66 4.39 6.03 16.27; Zn75 1.91 10.15 15.00; O97 6.12 8.82 17.13; H98 3.22 9.33 17.27; Zr105 4.95 7.37 17.63; N108 4.59 6.63 19.53; C118 4.67 11.23 18.32; C119 3.75 10.27 19.05; N120 3.42 9.07 18.25; C121 2.17 8.45 18.72; H122 4.69 12.19 18.86; H123 4.29 11.44 17.32; H124 5.69 10.85 18.23; H125 4.18 9.95 20.00; H126 2.81 10.79 19.26; H127 1.94 7.56 18.13; H128 1.34 9.15 18.64; H129 2.28 8.15 19.77; N132 7.10 6.09 17.83", "the path's end": "Zn60 4.06 8.60 14.18; O61 2.90 8.71 15.79; O66 4.22 6.20 16.21; Zn75 1.90 10.18 15.03; O97 5.82 8.93 17.06; H98 2.82 10.55 17.83; Zr105 4.16 7.97 17.29; N108 3.92 6.97 19.09; C118 4.94 11.59 18.67; C119 4.05 10.62 19.41; N120 3.19 9.84 18.48; C121 1.99 9.36 19.20; H122 5.57 12.13 19.39; H123 4.34 12.33 18.14; H124 5.59 11.08 17.96; H125 4.64 9.91 20.00; H126 3.40 11.17 20.11; H127 1.39 8.72 18.54; H128 1.37 10.20 19.51; H129 2.29 8.78 20.07; N132 7.44 5.95 18.11"}, "notes_on_the_results": {"doubts": ["At the path's start O61–H98 parted already. No saddle was located for that, and one may lie higher.", "By the path's end, Zr105–N132 parted too. The equation doesn't show that, and the energies include it.", "At the saddle none of the step's own bonds is clearly forming or breaking: each is either well beyond a bond's length or little changed by the unstable mode, in which H98 moves most. So it's either a very loose saddle or that of another motion on the way, such as a group's turning. Values that rest on it are this path's, and a better path may lie lower.", "The step draws O66 and O61, which are to hold Zr105, from 4.3 to 3.0 Å apart. Its energies include any strain of that, and may be far lower at a closer pair.", "The barrier counts from the path's start, in which a bond has already changed, and which lies 0.25 eV below the surface from which the reaction energy counts."]}, "run_times": ["search for the lowest product with the learned potential PET-MAD and D3(BJ), 2 runs (141 to 154 atoms): 513 to 1,161 s each on 16 vCPUs (AMD EPYC, Intel Xeon).", "first guesses at the step's saddles with the learned potential PET-MAD and D3(BJ), 2 runs (141 to 154 atoms): 841 to 856 s each on 16 vCPUs (AMD EPYC).", "relaxations with a learned potential, and not DFT, 2 runs (128 to 141 atoms): 24 to 88 s each on one shared H100.", "checks of the proposed structures with the learned potential PET-MAD and D3(BJ), 3 runs (141 to 154 atoms): 87 to 292 s each on 8 vCPUs (AMD EPYC).", "r²SCAN+rVV10 relaxation in our DFT code, with the learned potential PET-MAD choosing the steps, 11 runs (105 to 141 atoms): 58 to 527 s each on 16 vCPUs (AMD EPYC, Intel Xeon).", "r²SCAN+rVV10 single point in our DFT code, with a search for lower electronic states, 15 runs (105 to 141 atoms): 77 to 316 s each on 16 vCPUs (AMD EPYC, Intel Xeon).", "r²SCAN+rVV10 relaxation of a molecule in our DFT code, with the learned potential PET-MAD choosing the steps (49 atoms): 73 s on 16 vCPUs (AMD EPYC).", "r²SCAN+rVV10 single point of a molecule in our DFT code, with a search for lower electronic states (49 atoms): 75 s on 16 vCPUs (AMD EPYC).", "search for the step's paths with the learned potential PET-MAD and D3(BJ) (141 atoms): 11,231 s on 16 vCPUs (AMD EPYC).", "searches for saddles and their ends with a learned potential, and not DFT, 3 runs (141 atoms): 37 to 484 s each on one shared H100.", "turning groups about their bonds, with no energies: 4 s on 4 vCPUs (AMD EPYC).", "r²SCAN+rVV10 search for saddles and their ends in our DFT code, with the learned potential PET-MAD choosing the steps (141 atoms): 3,221 s on 16 vCPUs (Intel Xeon).", "r²SCAN+rVV10 relaxation of a molecule in our DFT code, with the learned potential PET-MAD choosing the steps, 2 runs (13 atoms): 30 to 31 s each on 8 vCPUs (AMD EPYC).", "r²SCAN+rVV10 single point of a molecule in our DFT code, with a search for lower electronic states, 2 runs (13 atoms): 27 to 43 s each on 8 vCPUs (AMD EPYC).", "rev-vdW-DF2 single point in our DFT code, with a search for lower electronic states, 2 runs (128 to 141 atoms): 70 to 79 s each on 16 vCPUs (Intel Xeon, Intel Xeon 6975P-C).", "RPBE single point in our DFT code, with a search for lower electronic states, 2 runs (128 to 141 atoms): 47 to 93 s each on 16 vCPUs (AMD EPYC, Intel Xeon).", "HSE06-D3(BJ) single point in our DFT code, with a search for lower electronic states, 2 runs (128 to 141 atoms): 17 to 22 s each on one H100.", "rev-vdW-DF2 single point of a molecule in our DFT code, with a search for lower electronic states (13 atoms): 27 s on 8 vCPUs (Intel Xeon).", "RPBE single point of a molecule in our DFT code, with a search for lower electronic states (13 atoms): 16 s on 8 vCPUs (Intel Xeon).", "HSE06-D3(BJ) single point of a molecule in our DFT code, with a search for lower electronic states (13 atoms): 33 s on 8 vCPUs (Intel Xeon).", "rev-vdW-DF2 single points on 4 structures in our DFT code, with a search for lower electronic states (141 atoms): 215 s on 16 vCPUs (AMD EPYC).", "RPBE single points on 4 structures in our DFT code, with a search for lower electronic states (141 atoms): 447 s on 16 vCPUs (Intel Xeon).", "HSE06-D3(BJ) single points on 4 structures in our DFT code, with a search for lower electronic states (141 atoms): 75 s on one H100.", "r²SCAN+rVV10 force constants by finite differences in our DFT code, 5 runs (128 to 141 atoms): 836 to 4,319 s each on 16 vCPUs (AMD EPYC, Intel Xeon, Intel Xeon 6975P-C).", "r²SCAN+rVV10 force constants by finite differences in our DFT code (13 atoms): 217 s on 8 vCPUs (AMD EPYC)."]}